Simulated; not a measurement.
{"formula": "NaNO2", "space_group": "Imm2", "property": "the optical frequencies, with the atoms that move in each", "method": {"name": "lattice dynamics at Γ, starting from the crystal as relaxed in BEEF-vdW", "program": "VASP 6.6.1", "run_in": "BEEF-vdW", "as_run": ["VASP calculated the vibrations at Γ from displacements in BEEF-vdW, for the relaxed crystal."], "in_general": "The harmonic frequencies at the zone centre of the primitive cell are calculated in the ground state's own method and magnetic order, for a metal or an insulator. They leave out the longitudinal shift, anharmonicity and the rest of the zone, so they can't show that a crystal is stable. Against 15 or more crystals' measurements, r²SCAN's and HSE06's highest frequency was typically 2 or 3% off, more if soft. Our DFT code gives the force constants, or VASP the forces on displaced atoms, from which our own scripts take them. The scripts impose the crystal's symmetry and the acoustic sum rule, and find the modes."}, "notes": ["VASP calculated the vibrations at Γ from displacements in BEEF-vdW, for the relaxed crystal."], "values": {"lowest_optical_vibration_at_Γ_in_cm⁻¹": 129, "highest_vibration_at_Γ_without_the_longitudinal_shift_in_cm⁻¹": 1306}, "structure": {"cell": {"a": 3.631, "b": 5.495, "c": 5.652}, "sites": [["Na", "2a", 0, 0, 0], ["N", "2a", 0, 0, 0.4637], ["O", "4d", 0, 0.1939, 0.5851]], "relaxed_in": "BEEF-vdW", "starting_structure": "a measured one from the Crystallography Open Database"}, "notes_on_the_results": {"notes": ["Optical vibrations at Γ in cm⁻¹, each with the element that has the largest share of its kinetic energy: 129 (100% O), 139 (63% Na), 158 (48% O), 183 (70% O), 191 (67% Na), 248 (55% N), 812 (83% O), 1183 (64% N), 1306 (53% N). In a polar crystal these are the transverse frequencies.", "Each element's frequency in cm⁻¹, if one of its atoms moved in every primitive cell, all in step, with the other atoms held, as a root mean square over sites and directions: Na 140, N 808 and O 568. That leaves out the forces between an atom and its own copies, the nearest 3.6 Å away, so an atom that moved alone could be far faster. The root mean square of all the frequencies at Γ, with the three acoustic ones as zero, is 574 cm⁻¹."]}, "run_times": {"this_calculation": ["VASP, BEEF-vdW forces in one displaced cell for Γ phonons, 10 runs (4 atoms, 256 k-points): 26 to 50 s each on 16 vCPUs, summing to 6.1 min."]}}